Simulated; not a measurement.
{"formula": "CaMgTi2O6", "space_group": "C2/c", "property": "band gap", "method": {"name": "HSE06, without phonons or spin–orbit coupling, but for the values that name the coupling", "program": "dft"}, "notes": ["Coordinates of k are in the reciprocal axes of the conventional cell."], "caution": "The crystal's structure or ground state is in some doubt; see the notes after the results.", "values": {"band_gap_eV": 5.79, "gap_type": "direct", "valence_top_at": "Γ", "conduction_bottom_at": "Γ", "least_direct_gap_eV": 5.79, "band_gap_with_spin_orbit_eV": 5.79}, "structure": {"cell": {"a": 10.336, "b": 8.922, "c": 5.662, "beta": 106.51}, "sites": [["Ca", "4e", 0, 0.1945, 0.25], ["Mg", "4e", 0, 0.5807, 0.25], ["Ti", "8f", 0.2135, 0.0995, 0.7732], ["O", "8f", 0.1047, 0.4009, 0.1301], ["O", "8f", 0.1356, 0.0235, 0.0054], ["O", "8f", 0.1399, 0.2727, 0.668]], "relaxed_in": "r²SCAN", "starting_structure": "a calculated one from the Open Quantum Materials Database"}, "ground_state": {"method": "r²SCAN", "program": "dft", "energy_above_hull_meV_per_atom": 71, "band_gap_eV": 4.53, "magnetic_order": "none"}, "notes_on_the_results": {"notes": ["The conduction bands are as low at a point near k = (0.76, 0.02, −0.16), to within 0.01 eV.", "Spin–orbit coupling doesn't change the gap in r²SCAN on this structure, and so is taken not to change HSE06's.", "The remaining notes are on the crystal's structure and ground state.", "Started from a learned potential's guess instead, DFT relaxes the crystal into another form, with space group C2/c and 12.27 Å³ per atom, which is 8 meV per atom lower, and which the energy above the hull doesn't count."], "on_the_method": {"known_error": "In our tests on 35 oxides of early transition metals to which it gave over 4 eV, HSE06's gap was always wider than the measured one, mostly an edge of absorption, by 1.0 eV on average."}}, "run_times": {"this_property": ["HSE06 single point with band energies (20 atoms, 30 k-points, bands at 6 k-points): 52 s on 16 vCPUs (Intel Xeon).", "r²SCAN+SOC single point with band energies (20 atoms, 36 k-points, with a search for the band edges over many further k-points): 21 s on 16 vCPUs (Intel Xeon).", "Together these used 19 vCPU-minutes.", "Of these, the runs added for a study of the band edges with spin–orbit coupling (methods run: r²SCAN+SOC) used 5.6 vCPU-minutes.", "A calculation may also rest on runs that weren't added for it."]}}